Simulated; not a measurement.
{"formula": "Ba5PtAu2O", "space_group": "Cmc2_1", "property": "plasma frequency and Fermi velocity", "method": {"name": "r²SCAN", "program": "The DFT code and BoltzTraP2 26.3.1", "known_error": "In our tests on 28 metals, its plasma frequencies missed the measured ones by 13% in the median and were mostly too high, most of all in the magnets Fe and FeSn, at 1.7 and 2.6 times the measured."}, "notes": ["BoltzTraP2 interpolated the bands from 1104 irreducible k-points. The sums over the Fermi surface are at 300 K, without spin–orbit coupling. The plasma frequency is Drude's, unscreened. All electrons are taken to have one mean free path λ, which isn't calculated. Correlations that make electrons heavier are left out."], "structure": {"cell": {"a": 4.551, "b": 19.596, "c": 14.023}, "sites": [["Ba", "4a", 0, 0.0066, 0], ["Ba", "4a", 0, 0.1543, 0.2502], ["Ba", "4a", 0, 0.1748, 0.6173], ["Ba", "4a", 0, 0.2084, 0.9192], ["Ba", "4a", 0, 0.469, 0.2332], ["Pt", "4a", 0, 0.3091, 0.2716], ["Au", "4a", 0, 0.37, 0.5714], ["Au", "4a", 0, 0.3873, 0.9182], ["O", "4a", 0, 0.0462, 0.6537]], "relaxed_in": "r²SCAN", "starting_structure": "a calculated one from the Alexandria database"}, "values": {"plasma_frequency_eV": 1.57, "rms_fermi_velocity_1e5_m_per_s": 2.59, "resistivity_times_mean_free_path_1e-16_ohm_m2": 54.7, "lowest_plasma_frequency_eV": 1.5, "highest_plasma_frequency_eV": 1.61, "resistivity_times_mean_free_path_along_best_axis_1e-16_ohm_m2": 48.4, "resistivity_times_mean_free_path_along_worst_axis_1e-16_ohm_m2": 59.0}, "ground_state": {"method": "r²SCAN", "program": "dft", "energy_above_hull_meV_per_atom": 42, "magnetic_order": "none"}, "notes_on_the_results": {"notes": ["The plasma frequency is 1.61 eV along b, 1.59 along c and 1.50 along a, with a root mean square of 1.57. On their own k-mesh, these sums have 0.49 states per eV and atom at the Fermi level.", "The resistivity times λ is 48.4 × 10⁻¹⁶ Ω m² along b, 58.1 along c and 59.0 along a, with a harmonic mean of 54.7."]}, "run_times": {"this_property": ["r²SCAN single point with band energies, 10 runs (18 atoms, 80 k-points): from 34 s (bands at 28 k-points) to 3.3 min (bands at 552 k-points) on 16 vCPUs (AMD EPYC), summing to 22 min.", "BoltzTraP2, band interpolation and Boltzmann transport, 5 runs (18 atoms, 8 bands): from 2 s (28 irreducible k-points) to 9 s (1,104 irreducible k-points) on 4 vCPUs (AMD EPYC), summing to 21 s.", "Together these used 5.9 vCPU-hours."]}}